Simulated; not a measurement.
{"formula": "CdThMo3O12", "space_group": "P6_3/m", "property": "band gap", "method": {"name": "HSE06, without phonons or spin–orbit coupling, but for the values that name the coupling", "program": "dft"}, "notes": ["HSE06's band edges were sought on its k-mesh, at points where the ground state's bands lie at or near their edges, and where its own levels pointed to a narrower gap. So a place that symmetry doesn't fix is usually taken from those bands, and is only rough.", "The change that spin–orbit coupling makes to the gap is from HSE06 made self-consistent with it.", "Coordinates of k are in the reciprocal axes of the conventional cell."], "values": {"band_gap_eV": 5.21, "gap_type": "indirect", "valence_top_at": "Γ", "conduction_bottom_at": "near k = (0.33, 0.34, 0.28)", "least_direct_gap_eV": 5.26, "least_direct_gap_at": "near k = (0.33, 0.33, 0.24)", "band_gap_with_spin_orbit_eV": 5.2, "least_direct_gap_with_spin_orbit_eV": 5.25}, "structure": {"cell": {"a": 9.832, "c": 6.359}, "sites": [["Cd", "2b", 0, 0, 0], ["Th", "2c", "1/3", "2/3", 0.25], ["Mo", "6h", 0.3879, 0.0973, 0.25], ["O", "6h", 0.0487, 0.4887, 0.25], ["O", "6h", 0.1783, 0.0176, 0.25], ["O", "12i", 0.2152, 0.7478, 0.5255]], "relaxed_in": "r²SCAN", "starting_structure": "a measured one from the Crystallography Open Database"}, "ground_state": {"method": "r²SCAN", "program": "dft", "energy_above_hull_meV_per_atom": 0, "band_gap_eV": 4.13, "band_gap_with_spin_orbit_eV": 4.13, "magnetic_order": "none"}, "notes_on_the_results": {"on_the_method": {"known_error": "In our tests on 35 oxides of early transition metals to which it gave over 4 eV, HSE06's gap was always wider than the measured one, mostly an edge of absorption, by 1.0 eV on average."}}, "run_times": {"this_property": ["HSE06 single point with band energies, 2 runs (34 atoms, 12 k-points): 40 s (bands at 2 k-points) and 67 s (bands at 6 k-points) on 16 vCPUs.", "HSE06+SOC single point with band energies (34 atoms, 12 k-points, bands at 2 k-points): 3.4 min on 32 vCPUs (AMD EPYC).", "Together these used 2.3 vCPU-hours."]}}